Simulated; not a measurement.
{"formula": "Ba2MgRh4Sb3", "space_group": "P-4m2", "property": "relaxed structure and formation energy", "method": {"name": "r²SCAN", "program": "dft", "known_error": "On compounds other than oxides and halides in our tests, it missed measured formation enthalpies by 0.06 eV per atom and volumes by 1.6% on average. Its competing phases and elements may have used any of our builds. Put on one zero, their energies agreed within 0.13 meV per atom in nine of ten, but about one magnetic run in fifty ended in another state."}, "notes": ["A learned potential took the relaxation's first steps, and DFT finished it. No distortion of lower symmetry was looked for, except any that an order of spins or orbitals brings, so the crystal may be unstable against one.", "The values with spin–orbit coupling rest on a further run, with no atom moved and the spins started along c. All the others leave it out.", "The hull is built from a list of measured and predicted phases of these elements, in the same method. Most of those were relaxed by a learned potential and then loosely by DFT, which in a few left the potential's cell as it was.", "In our tests the cohesive energies of 22 transition metals missed by 0.4 eV per atom on average, and a compound carries its elements' errors in proportion.", "The states at the Fermi level are averaged over about 0.1 eV.", "A label such as Rh1 counts that element's sites, in the structure's order.", "The formation energy is relative to bcc Ba, hcp Mg, fcc Rh and rhombohedral Sb.", "Our list of phases has no other structure of this formula, so none was compared.", "The magnetic orders were compared without spin–orbit coupling, which is strong on Rh, and can change which is lowest."], "caution": "Some of these results are doubtful; see the notes after them.", "values": {"formation_energy_eV_per_atom": -0.736, "energy_above_hull_meV_per_atom": 79, "cohesive_energy_eV_per_atom": 4.25, "band_gap_eV": 0.0, "states_at_fermi_level_per_eV_per_atom": 0.7, "unenhanced_sommerfeld_coefficient_mJ_per_K2_per_mol_of_atoms": 1.66, "density_g_per_cm3": 7.85, "volume_Å3_per_atom": 22.76, "magnetic_order": "ferromagnetic", "kind_of_order_is_decided_in_this_method": false, "net_moment_μB_per_formula_unit": 0.78, "formation_energy_with_spin_orbit_eV_per_atom": -0.732, "band_gap_with_spin_orbit_eV": 0.0, "states_at_fermi_level_with_spin_orbit_per_eV_per_atom": 0.72, "dimensions_of_bonding": 3, "is_polar": false, "nearest_neighbours_Å": {"Rh–Sb": 2.66, "Mg–Rh": 2.68, "Ba–Rh": 3.48}, "neighbours": {"Ba": "8 Rh (4 at 3.48 and 4 at 3.57 Å), 6 Sb (4 at 3.50 and 2 at 3.56 Å) and 2 Mg at 3.56 Å [1 more Sb at 4.12 Å]", "Mg": "4 Rh at 2.68 Å, 4 Sb at 3.22 Å and 4 Ba at 3.56 Å [distorted cuboctahedron]", "Rh1 and Rh2": "4 Sb at 2.66 Å, 4 Rh at 3.22 Å and 4 Ba at 3.57 Å", "Rh3": "2 Mg at 2.68 Å, 3 Sb (2 at 2.68 and 1 at 2.70 Å) and 4 Ba at 3.48 Å", "Sb1": "4 Rh at 2.68 Å, 4 Mg at 3.22 Å and 4 Ba at 3.56 Å [distorted cuboctahedron]", "Sb2": "5 Rh (4 at 2.66 and 1 at 2.70 Å) and 4 Ba at 3.50 Å [1 more Ba at 4.12 Å]"}, "lowest_mixture_of_other_formulas": [{"formula": "BaRhSb", "space_group": "P2_1/c", "share_of_atoms": 0.4, "formation_energy_eV_per_atom": -0.921, "structure_is_by_analogy": true}, {"formula": "BaRh2Sb2", "space_group": "C2/c", "share_of_atoms": 0.333, "formation_energy_eV_per_atom": -0.821, "structure_is_from": "our own calculations"}, {"formula": "Mg3Rh4Sb", "space_group": "Im-3m", "share_of_atoms": 0.267, "formation_energy_eV_per_atom": -0.649, "structure_is_from": "our own calculations"}], "energy_above_that_mixture_meV_per_atom": 79}, "structure": {"cell": {"a": 4.556, "c": 10.964}, "sites": [["Ba", "2g", 0, 0.5, 0.2497], ["Mg", "1a", 0, 0, 0], ["Rh", "1c", 0.5, 0.5, 0.5], ["Rh", "1d", 0, 0, 0.5], ["Rh", "2g", 0, 0.5, 0.8714], ["Sb", "1b", 0.5, 0.5, 0], ["Sb", "2g", 0, 0.5, 0.6252]], "relaxed_in": "r²SCAN", "before_relaxation": {"source": "a calculated one from the Alexandria database", "space_group": "P-4m2", "cell": {"a": 4.563, "c": 11.125}, "sites": [["Ba", "2g", 0, 0.5, 0.2482], ["Mg", "1a", 0, 0, 0], ["Rh", "1c", 0.5, 0.5, 0.5], ["Rh", "1d", 0, 0, 0.5], ["Rh", "2g", 0, 0.5, 0.8709], ["Sb", "1b", 0.5, 0.5, 0], ["Sb", "2g", 0, 0.5, 0.6264]]}}, "notes_on_the_results": {"notes": ["The magnetic order is undecided, since the lowest states are too close to rank with confidence. DFT often gives a metal weak moments that the real one lacks, so this one's may not be real."]}, "run_times": {"relaxation_and_ground_state": ["The learned potential PET-MAD, first guess at the structure, which DFT may not use (10 atoms): 14 s on 4 vCPUs (AMD EPYC).", "r²SCAN single point, 6 runs: from 14 s (10 atoms, 144 k-points, light settings) to 68 s (20 atoms, 72 k-points, spin-polarised, light settings) on 4 vCPUs (AMD EPYC), summing to 3.7 min.", "r²SCAN single point, 6 runs (spin-polarised): from 22 s (10 atoms, 384 k-points) to 64 s (40 atoms, 36 k-points, light settings) on 16 vCPUs (AMD EPYC), summing to 4.3 min.", "r²SCAN relaxation (10 atoms, 192 k-points, spin-polarised, 5 steps): 19 s on 16 vCPUs (AMD EPYC).", "r²SCAN single point, 3 runs (20 atoms, 72 k-points, spin-polarised, light settings): 68 s to 1.8 min each on 16 vCPUs (AMD EPYC), summing to 4.3 min.", "r²SCAN single point with band energies (10 atoms, 512 k-points, bands at 121 k-points, spin-polarised): 47 s on 16 vCPUs (AMD EPYC).", "r²SCAN single point with density of states (10 atoms, 147 k-points, 1,176-point k-mesh for the density of states, spin-polarised): 30 s on 16 vCPUs (AMD EPYC).", "r²SCAN+SOC single point with density of states (10 atoms, 147 k-points, 1,176-point k-mesh for the density of states): 82 s on 16 vCPUs (AMD EPYC).", "Together these used 3.3 vCPU-hours."]}}